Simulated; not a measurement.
{"formula": "Na3PS4", "space_group": "P-42_1c", "property": "relaxed structure and ground state", "method": {"name": "revPBE+D3", "program": "dft", "in_general": "The crystal is relaxed with density functional theory in a plane-wave PAW code, using revPBE+D3, with spin. That is revPBE, a GGA functional, with the D3(BJ) correction for dispersion forces. DFT starts from a learned potential's guess (PET-MAD or PET-OMat) where that lies near the starting structure, and from the starting structure too where the guess goes far. A few collinear magnetic orders are tried wherever a moment survives, and the relaxation keeps the starting symmetry unless such an order lowers it. All this is at 0 K, for perfectly ordered crystals, without zero-point energy, spin–orbit coupling or a Hubbard U."}, "values": {"volume_Å3_per_atom": 19.76, "density_g_per_cm3": 2.4, "formation_energy_eV_per_atom": -1.009, "band_gap_eV": 2.16, "least_direct_gap_eV": 2.16, "magnetic_order": "none"}, "structure": {"cell": {"a": 6.779, "c": 6.88}, "sites": [["Na", "2a", 0, 0, 0], ["Na", "4d", 0, 0.5, 0.0607], ["P", "2b", 0, 0, 0.5], ["S", "8e", 0.1595, 0.1923, 0.328]], "relaxed_in": "revPBE+D3", "starting_structure": "a measured one from the Crystallography Open Database", "before_relaxation": {"space_group": "P-42_1c", "cell": {"a": 6.959, "c": 7.083}, "sites": [["Na", "2a", 0, 0, 0], ["Na", "4d", 0, 0.5, 0.0719], ["P", "2b", 0, 0, 0.5], ["S", "8e", 0.1545, 0.1859, 0.3339]]}}, "measured": ["Measured at 300 K: a = 6.959 Å and c = 7.083 Å (Nishimura et al., Journal of Materials Chemistry A, 2017; COD 7229732). The relaxed volume is 7.8% smaller. In the measured cell, the relaxed fractional coordinates put every atom within 0.08 Å of its measured place."], "notes_on_the_results": {"notes": ["Relaxed Na₃PS₄: space group P-42_1c, 16 atoms in the primitive cell, 19.76 Å³ per atom, 2.40 g/cm³", "Neighbours: Na1 has 8 S (4 at 2.82 and 4 at 3.33 Å) [NaS₈ triangular dodecahedron]. Na2 has 6 S (2 at 2.76, 2 at 2.84 and 2 at 2.98 Å). P has 4 S at 2.07 Å. S has 1 P at 2.07 Å and 5 Na at 2.76 to 3.33 Å. The shortest Na–Na distance is 3.41 Å and Na–P 3.41 Å.", "Formation energy: −1.009 eV per atom, from bcc Na (space group Im-3m), black P (space group Cmce; measured enthalpies usually start from red P or else from white P, which lies higher) and orthorhombic S₈ (space group Fddd).", "Magnetism: no moments survive from a start with parallel spins.", "Band gap (revPBE+D3): 2.16 eV, direct, at Γ."]}, "run_times": {"this_calculation": ["revPBE+D3 single point, 2 runs (16 atoms): 8 s (36 k-points, spin-polarised) and 19 s (128 k-points) on 4 vCPUs.", "revPBE+D3 relaxation (16 atoms, 36 k-points, 6 steps): 9 s on 4 vCPUs (AMD EPYC).", "revPBE+D3 single point with band energies, 2 runs (16 atoms, 36 k-points): 11 s (bands at 3 k-points) and 21 s (bands at 43 k-points) on 4 vCPUs (Intel Xeon).", "s-dftd3, D3 dispersion energies at several volumes (16 atoms): 1 s on 4 vCPUs (AMD EPYC).", "Together these used 4.6 vCPU-minutes."]}}